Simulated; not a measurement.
{"formula": "YInO3", "space_group": "P6_3cm", "property": "point defect", "of": {"defect": "interstitial Y"}, "method": {"name": "HSE06 supercell at one k-point, with the atoms relaxed from where r²SCAN left them after a search in PBEsol, and corrected for its size", "program": "VASP 6.6.1, with our DFT code for the band gap and the permittivities, and pydefect 0.10.1 for the correction", "known_error": "This sort of defect wasn't checked systematically, but donors' levels deeper than 0.1 eV were 0.3 eV from measured ones on average, and anion vacancies' 0.5 eV; those tests had no relaxation in the hybrid."}, "notes": ["Charges from +3 to +1 were calculated, in a supercell of 90 atoms whose images lie 10.9 Å apart. There, at one mean-value k-point, away from Γ, VASP relaxed 16 defect structures with PBEsol, and then, with r²SCAN, the best at each charge that the defect held. A relaxation stops, often at its first step in the second functional, once it is predicted to gain under 4 meV more in the first or 8 meV in the second, and that gain is counted. One that runs out of steps may have up to 50 meV left. The size correction (after Kumagai and Oba) uses a static permittivity of 12.5 to 12.7 by axis.", "Each charge's spin was chosen at a k-point that splits degenerate levels, and in PBEsol unless another came close there, so a higher one may be the true one. Only its likeliest places were calculated, so a lower one may have been missed. Only the nearest neighbours are listed, so longer bonds may be left out.", "The remaining notes are on the crystal's structure and ground state.", "The gap in r²SCAN is typically 20 to 30% too narrow, by our tests."], "caution": "Some of these results are doubtful; see the notes after them.", "values": {"host_band_gap_eV": 3.59, "stable_charges": null, "transition_levels": [{"charges": "+3/+2", "above_valence_band_eV": null, "below_conduction_band_eV": null}, {"charges": "+2/+1", "above_valence_band_eV": null, "below_conduction_band_eV": null}, {"charges": "+1/0", "above_valence_band_eV": null, "below_conduction_band_eV": null}]}, "structure": {"cell": {"a": 6.288, "c": 12.27}, "sites": [["Y", "2a", 0, 0, 0], ["Y", "4b", "1/3", "2/3", 0.0356], ["In", "6c", 0.3334, 0, 0.2702], ["O", "2a", 0, 0, 0.3022], ["O", "4b", "1/3", "2/3", 0.2422], ["O", "6c", 0.3059, 0, 0.0991], ["O", "6c", 0.3622, 0, 0.4397]], "relaxed_in": "r²SCAN", "starting_structure": "a measured one from the Crystallography Open Database"}, "ground_state": {"method": "r²SCAN", "program": "our DFT code", "energy_above_hull_meV_per_atom": 4, "magnetic_order": "none"}, "notes_on_the_results": {"notes": ["VASP then relaxed the perfect cell and four of the defect's structures in HSE06, on the same lattice. The perfect cell's atoms moved by up to 0.01 Å, which gained 0.01 eV, and the defect's structures were given the same moves beforehand. The valence-band top is the perfect cell's highest level, moved by r²SCAN's step from its k-point to the true top. The gap of 3.59 eV is HSE06's by our DFT code on r²SCAN's structure, plus the 0.02 eV by which relaxing widened it at the cell's k-point.", "A carrier is widely spread in the hybrid. In so small a cell its exchange with itself and the size correction then make its level too deep, so that isn't settled.", "With r²SCAN, VASP also ran the states that are stable or nearly so in a larger supercell, of 210 atoms whose images lie 13.8 Å apart, but at a charge of +2, a carrier that was held in the first cell didn't stay localised there. So they all keep the first cell's energies, of which that state's is less sure than usual.", "As the Fermi level rises through the gap, the defect's charge seems to go from +3 to +2, then +1, then 0. (+3/+2) isn't settled, and came out 3.18 eV above the valence-band top and 0.41 eV below the conduction-band bottom. (+2/+1) isn't settled: at a charge of +1, a further electron may well be held like the one before it, but this method can't show by how much. (+1/0) isn't settled: at a charge of +1, a further electron may well be held like the one before it, but this method can't show by how much. It isn't known whether the defect can turn negative.", "Counting from the valence-band top, the study from r²SCAN's energies, in HSE06's gap of 3.57 eV on r²SCAN's structure, has (+3/+2) at 3.17 eV; (+2/+1) not settled; (+1/0) not settled. That study's energy at a charge of +2 isn't plain r²SCAN's, whose self-interaction tends to spread a carrier. The trapped electron's energy is taken from its orbital, as calculated in the same structure without that carrier. Not all of that study's levels are settled.", "At a charge of +3, it has 6 O at 2.12 to 2.40 Å. At a charge of +2, with one unpaired electron, it has 6 O at 2.12 to 2.39 Å.", "The defect's own relaxation in HSE06 gained 0.03 eV at +3, 0.41 eV at +2 and 0.82 eV at +1. At a charge of +2 a carrier has a wide orbital, which in so small a cell gains up to 0.10 eV too much by exchange with itself, so it may be bound that much less. With self-interaction taken out, the study in r²SCAN traps an electron 0.40 eV from the conduction-band bottom, at a charge of +2. Methods can differ by half an eV or more on such a carrier, even on one structure.", "The following capture's numbers are only for information, and aren't settled, since its level isn't. At a charge of +2 the defect can capture a hole from the valence-band top, which frees 3.18 eV. The atoms then move, by 0.6 amu^½ Å in mass-weighted distance, and give 0.31 eV to phonons, so the emission peaks at 2.87 eV. Of that relaxation, 0.25 eV is the correction for the cell's size, mostly for the ions' polarisation beyond it. The motion and its forces are only those within the cell. They relax too little within the cell for the phonons' energy to be told from noise, but by a classical estimate the band is 0.30 eV wide at half its height at 300 K. As it came, that energy is 66 meV, for a Huang–Rhys factor of 4.8, which is only for information. The two states' parabolas cross 6.5 eV up, which is the classical barrier to capture without light. Any error in HSE06's gap passes into these energies.", "These further numbers aren't settled. By HSE06's own states, at +3, +2 and +1, (+2/+1) lies 1.05 eV inside the conduction band. The energy of so spread an electron depends on the cell. At its one k-point, the perfect crystal's lowest empty level lies 0.45 eV above the conduction-band bottom, and the electron gains up to 0.10 eV by exchange with itself.", "HSE06 often makes so wide a gap too narrow, by a few tenths of an eV or, in the widest, by over 2 eV, so levels may lie further from one edge or both than is given, and one just inside the true gap may be missed.", "The remaining notes are on the crystal's structure and ground state.", "Learned potentials relaxed some other structures of this formula and put them higher, and DFT didn't calculate them, so one may still be lower."]}, "run_times": {"this_property": ["Our DFT code, r²SCAN single point (30 atoms, 32 k-points): 22 s on 4 vCPUs (Intel Xeon 6975P-C).", "Our DFT code, HSE06 single point with band energies (30 atoms, 32 k-points, bands at 3 k-points): 97 s on 16 vCPUs (AMD EPYC).", "Our DFT code, r²SCAN single point with band energies (30 atoms, 75 k-points, bands at 4 k-points): 42 s on 4 vCPUs (Intel Xeon Platinum 8488C).", "Our DFT code, r²SCAN DFPT Γ-point phonons, permittivity and Born charges with their ground state (30 atoms, 75 k-points, further k-points of its own for the field's response): 14 min on 4 vCPUs (Intel Xeon Platinum 8375C).", "pydefect, finite-size charge corrections, 33 runs: 2 to 5 s each on 4 vCPUs, summing to 90 s.", "Its runs, timed or not, include those on the perfect crystal, and the semilocal search for the defect's structures."]}}